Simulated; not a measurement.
{"property": "energy of a planar fault", "host": "SiC", "host_structure": "zinc-blende", "fault": "coherent twin boundary on (1 1 1)", "condition": "10×10²⁰ free holes per cm³", "series": ["The coherent twin boundary on (1 1 1) in zinc-blende SiC, by free carriers"], "definition": "The energy is the excess over the perfect crystal, for each unit of the fault's area. The twin is a rotated one, which keeps the crystal's polarity. A negative energy means that the faulted crystal lies below the perfect one. The carriers have a uniform background of opposite charge in place of dopants, in the neutral crystal's lattice. The smearing weakens their binding, and a deep level can draw only on the carriers of this short cell.", "method": "r²SCAN, with plane waves and PAW, in a periodic cell of 56 atoms with no vacuum, and two boundaries in its 70 Å. The stacking defines the structure, so none was searched for. The atoms and the cell relaxed along the normal, keeping the threefold symmetry. The plane waves faded out smoothly about a cutoff of 390 eV, with Gaussian smearing of 0.1 eV, and energies are taken to zero width. It was relaxed on 17×17×1 k-points, and its energy is on 33×33×2. The DFT code's search for lower electronic states ran on each final structure, and included magnetic ones. HSE06, PBEsol and LDA repeated it as single points on r²SCAN's structures, at 390, 390 and 390 eV. The structures were scaled by 1.000 for PBEsol and 0.994 for LDA, which brings the pure host to that functional's own volume. HSE06 took the coarser mesh, and its energies add r²SCAN's change from that to the finer one. There is no spin–orbit coupling, and no vibration or temperature. Neighbours are listed out to 2.30 Å, or to 1.22 times the nearest one's distance if that is more.", "known_errors": "Against measured intrinsic, I2 and single Shockley faults in 20 semiconductors, the median error was 10% (6 mJ/m²) in r²SCAN, 11% in HSE06, 18% in PBEsol and 29% in LDA. r²SCAN missed by a factor of 1.7 to 4.6 in ZnO, where it was low, and in GaN, InN, BeO, ZnS and ZnSe, where it was high. Other stackings' energies weren't checked. Cells half as long again moved 14 faults' energies by 1.2 mJ/m² (0.5%) on average, and at most by 9 (2.5%). The effect of strain or of carriers hasn't been checked against measurements.", "fault_energy_mJ_per_m2": {"r2SCAN": -4.8, "HSE06": -9.6, "PBEsol": -16.3, "LDA": -15.6}, "agreement": "The methods agree on the sign. They span 11.5, or 99% of their mean size.", "at_the_fault_r2SCAN": {"energy_for_each_cell_of_the_plane_meV": -2.5, "area_of_that_cell_ang2": 8.22, "on_the_coarser_mesh_mJ_per_m2": -4.9, "expansion_along_the_normal_ang": 0.009, "layers_by_cubic_or_hexagonal_stacking": "ccccccchccccccccccccchcccccc", "nearest_inequivalent_atoms": [{"element": "C", "height_ang": -4.09, "stacking": "cubic", "neighbours_ang": "4 Si at 1.886", "bader_charge_e": -2.87}, {"element": "Si", "height_ang": -3.47, "stacking": "cubic", "neighbours_ang": "4 C at 1.886", "bader_charge_e": 2.89}, {"element": "C", "height_ang": -1.58, "stacking": "cubic", "neighbours_ang": "4 Si at 1.887", "bader_charge_e": -2.87}, {"element": "Si", "height_ang": -0.95, "stacking": "hexagonal", "neighbours_ang": "3 C at 1.887, 1 C at 1.893", "bader_charge_e": 2.88}, {"element": "C", "height_ang": 0.95, "stacking": "hexagonal", "neighbours_ang": "3 Si at 1.886, 1 Si at 1.893", "bader_charge_e": -2.86}, {"element": "Si", "height_ang": 1.57, "stacking": "cubic", "neighbours_ang": "4 C at 1.886", "bader_charge_e": 2.9}, {"element": "C", "height_ang": 3.46, "stacking": "cubic", "neighbours_ang": "4 Si at 1.887", "bader_charge_e": -2.87}, {"element": "Si", "height_ang": 4.09, "stacking": "cubic", "neighbours_ang": "4 C at 1.887", "bader_charge_e": 2.89}]}, "perfect_crystal_r2SCAN": {"space_group": "F-43m (216)", "unstrained_cell_to_which_the_indices_refer": {"a_ang": 4.356, "b_ang": 4.356, "c_ang": 4.356, "alpha": 90.0, "beta": 90.0, "gamma": 90.0}, "bulk_modulus_at_fixed_shape_and_sites_GPa": 227, "unstrained_gap_eV": 1.72, "atoms": [{"element": "C", "neighbours_ang": "4 Si at 1.886", "bader_charge_e": -2.87}, {"element": "Si", "neighbours_ang": "4 C at 1.886", "bader_charge_e": 2.89}]}, "structure_r2SCAN": {"space_group": "P6_3mc (186)", "cell_ang": [[3.08, 0.0, 0.0], [1.54, 2.668, 0.0], [0.0, 0.0, 70.442]], "atoms_ang": ["Si 0.000 0.000 -0.008", "C 0.000 0.000 1.878", "Si 3.080 1.779 2.507", "C 3.080 1.779 4.393", "Si 1.540 0.889 5.022", "C 1.540 0.889 6.908", "Si 0.000 0.000 7.537", "C 0.000 0.000 9.424", "Si 3.080 1.779 10.052", "C 3.080 1.779 11.939", "Si 1.540 0.889 12.567", "C 1.540 0.889 14.454", "Si 0.000 0.000 15.081", "C 0.000 0.000 16.969", "Si 3.080 1.779 17.601", "C 3.080 1.779 19.494", "Si 0.000 0.000 20.121", "C 0.000 0.000 22.007", "Si 1.540 0.889 22.637", "C 1.540 0.889 24.523", "Si 3.080 1.779 25.152", "C 3.080 1.779 27.039", "Si 0.000 0.000 27.667", "C 0.000 0.000 29.554", "Si 1.540 0.889 30.183", "C 1.540 0.889 32.069", "Si 3.080 1.779 32.698", "C 3.080 1.779 34.584", "Si 0.000 0.000 35.213", "C 0.000 0.000 37.099", "Si 1.540 0.889 37.728", "C 1.540 0.889 39.614", "Si 3.080 1.779 40.243", "C 3.080 1.779 42.130", "Si 0.000 0.000 42.759", "C 0.000 0.000 44.645", "Si 1.540 0.889 45.274", "C 1.540 0.889 47.160", "Si 3.080 1.779 47.788", "C 3.080 1.779 49.676", "Si 0.000 0.000 50.303", "C 0.000 0.000 52.190", "Si 1.540 0.889 52.822", "C 1.540 0.889 54.715", "Si 0.000 0.000 55.342", "C 0.000 0.000 57.228", "Si 3.080 1.779 57.858", "C 3.080 1.779 59.744", "Si 1.540 0.889 60.373", "C 1.540 0.889 62.260", "Si 0.000 0.000 62.889", "C 0.000 0.000 64.775", "Si 3.080 1.779 65.404", "C 3.080 1.779 67.290", "Si 1.540 0.889 67.919", "C 1.540 0.889 69.806"]}, "notes_on_the_results": {"doubts": ["In HSE06 the DFT code warned of excitonic_instability. That is a numerical caution on a cell with little or no gap, and not a finding."]}, "run_times": ["r²SCAN relaxation of the perfect crystal, in the DFT code (2 atoms): 8 s on 8 vCPUs (AMD EPYC).", "r²SCAN relaxation of a fault, with single points of it and of the perfect crystal, in the DFT code (56 atoms): 473 s on 16 vCPUs (AMD EPYC).", "HSE06 single points on r²SCAN's structures, in the DFT code (56 atoms): 970 s on 16 vCPUs (AMD EPYC).", "PBEsol search for the perfect crystal's volume, in the DFT code (2 atoms): 3 s on 8 vCPUs (AMD EPYC).", "PBEsol single points on r²SCAN's structures, in the DFT code (56 atoms): 492 s on 16 vCPUs (Intel Xeon).", "LDA search for the perfect crystal's volume, in the DFT code (2 atoms): 4 s on 8 vCPUs (AMD EPYC).", "LDA single points on r²SCAN's structures, in the DFT code (56 atoms): 357 s on 32 vCPUs (AMD EPYC 9755)."]}